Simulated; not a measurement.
{"film": "amorphous InGaZnO₄ of low density (5.24 g/cm³)", "defect": "two H in an oxygen vacancy", "series": "Pairs of H in oxygen vacancies in amorphous InGaZnO₄ of low density (5.24 g/cm³), from site to site", "method": "Plane-wave PAW DFT in our DFT code, at the one k-point (¼, ¼, ¼) and at the film's own fixed lattice. r²SCAN found the structures, with the middle of a smooth cutoff at 330 eV in the searches and then at 540 eV. HSE06, DD-PBE0 and HISS are single points at those structures, at 510 eV. DD-PBE0 has 1/ε∞ = 0.307 of exact exchange, by the film's calculated ε∞, and HISS is a double range-separated hybrid. An even number of electrons was relaxed without spin, and then tested for a lower magnetic state in r²SCAN, but in the hybrids only at saddles with a narrow gap. \"HSE06, relaxed\" is no single point, but has each structure converged again in HSE06. At each charge DFT relaxed starting structures about the site, and for a full shell that stayed there a learned potential proposed more. The lowest form at the site was taken, which needn't be the lowest in the cell. Where hops were searched, it then settled, step by step, into any lower minimum that it reaches with its electrons kept, either over less than 0.2 eV or, if that minimum is no hop away, by a way no higher than its lowest hop. Values are for the settled form unless they say otherwise. At charge 0 only forms with both H on metals were searched, and others may lie lower. At +2, which was searched less widely, the pair is H₂, or one H on metal with a hydroxyl near it. A formation energy has the Fermi level at the conduction edge, counts O from ½O₂ and H from ½H₂ at rest, and has Kumagai and Oba's correction for a charge's images. A level (q/q′) is the Fermi level at which those charges tie. Levels are counted from the same method's conduction edge in the perfect cell, with its atoms at rest, so a negative one is in the gap and a positive one in the band. That edge is at Γ, from a 2×2×2 mesh. Electrons that spread over more than a quarter of the atoms are the band's, and give no value. Atoms' shares and charges, lengths and harmonic wavenumbers are r²SCAN's. A free energy adds the ideal gas and three modes for each atom that comes or goes, and no other change in the film's vibrations or edges. To see whether the glass itself had relaxed, each full shell's form was undone, with any missing O put back in the best of up to 25 holes. A form one hop away wasn't, and may include such a gain. It's the end of one of the lowest few hops, and others may end lower. In, Ga and Zn count as bonded to O within 2.65, 2.35 and 2.5 Å, and to H within 2.45, 2.2 and 2.25. A bond to O is broken or made if it passes that by 0.15 Å on both sides. Coordinates are in Å from the O, the vacant site, the H or the middle of two H.", "film's_making": "The film is modelled by 8 cubic, periodic and stoichiometric cells of 168 atoms, with no surface and no hydrogen of their own. A learned potential cooled each from a melt, at 10 K/ps from 1,900 to 700 K, in a swollen box that it then released, which left it less dense, with wider voids. r²SCAN relaxed the cells to zero pressure, though a cube keeps a shear stress of about 1 GPa, and aged them: it put a vacancy (neutral, and +2) or a proton at each O, or a hydride beside each metal atom, relaxed, undid that and relaxed again, and kept any form that was over 0.04 eV lower with no O–O or metal–metal bond. A wider search can still find lower ones. A sputtered or ALD film isn't made so, and its structure may differ.", "known_errors": "At 34 sites r²SCAN's search was repeated with twice the effort and another seed. Of their 60 forms, 49 kept their energy within 0.05 eV. Seven came out lower, by up to 0.4 eV (about 30% of r²SCAN's gap), and four higher, by up to 0.75. Forms in five compositions were relaxed again in cells eight times as large, in r²SCAN at the lower cutoff and with no new search. Some bare vacancies then gave their electrons to the band, and fell by 0.4 to 1.5 eV (30% of r²SCAN's gap or more), so the small cell can hold forms that a film wouldn't. They were all three neutral ones whose filled level lay within 0.3 eV of the conduction edge, three of 13 from there to 0.7, and seven of nine at +1 within 0.6, but none of 13 deeper forms. With electrons kept at the defect, 39 levels moved by 0.05 eV (root mean square; 4% of that gap), and 81 formation energies by 0.06, but 20 others, in which more than five atoms move over 0.5 Å, by 0.18 (15%). At the same structures, 16 r²SCAN levels differed in VASP by 0.04 eV, and 40 formation energies by 0.07 (root mean squares; 3 and 5% of the gap). From each method's conduction edge, 29 levels lay on average 0.57 eV higher in r²SCAN than in the RPA with G₀W₀'s edge, and 0.40 higher in HSE06 (19 and 14% of G₀W₀'s gap). DD-PBE0's and HISS's differed from the RPA's by 2 and 5% of it (root mean squares), though their gaps are 17% wider.", "lab_check": "We found no measured thermodynamic level or formation energy of this defect in an amorphous film, so those and their trends with composition are unchecked. HSE06's gap of amorphous InGaZnO₄ is 21% under measured ones, and DD-PBE0's and HISS's are 8 to 9% over.", "cell": {"atoms": "In24 Ga24 Zn24 O96", "side_Å": 13.47, "film's_density_g/cm³": 5.24}, "site": "cell 3, site 140 (Ga2Zn), an O that was chosen at random, apart from its cell's others", "that_O_in_the_perfect_film": {"its_metals_(and_how_many_O_each_has)": "Ga at 1.82 Å (4 O), Ga at 1.89 Å (4 O), Zn at 2.03 Å (4 O)", "Bader_charge_e": -1.3, "electron's_potential_energy_over_the_mean_at_O_eV": -0.06}, "cell's_gap_eV": {"r²SCAN": 1.25, "HSE06": 2.36, "DD-PBE0": 3.6, "HISS": 3.22, "HSE06, relaxed": 2.39}, "calculated_static_permittivity_in_the_correction": 10.0, "charges": [{"charge": "+2", "starting_structures": "31, of which 4 went to another place or bonding", "hydrogen_is": "one H on metal and a hydroxyl", "hydrogen": [{"nearest_O_Å": 2.816, "its_metals": "Ga at 1.59 Å (3 O), Zn at 2.03 Å (3 O)", "other_H_Å": 3.732, "Bader_charge_e": -0.42}, {"nearest_O_Å": 0.969, "next_O_Å": 2.64, "between_those_O_Å": 2.9, "nearest_O's_metals": "Zn at 2.03 Å (4 O), Zn at 2.05 Å (4 O), In at 2.15 Å (5 O)", "other_H_Å": 3.732, "Bader_charge_e": 0.59}], "from_the_chosen_site_Å": 2.35, "film's_change": {"furthest_move": "Ga by 0.80 Å", "move_over_0.5_Å": "1 Ga and 1 O", "bonds_made": "1 Ga–O"}, "atoms_within_3.5_Å_xyz": "H 0.29 -1.82 -0.31; H -0.29 1.82 0.31; Ga -0.51 -1.60 1.04; O 2.01 0.60 -0.17; O -1.83 -0.32 1.08; O -0.05 2.11 1.20; Zn 1.58 0.94 1.63; Zn 2.19 -1.19 -0.63; O 0.73 -0.85 2.35; Zn -1.72 1.50 2.19; Ga -3.33 0.40 0.28", "H's_wavenumbers_cm⁻¹": [3709, 1765, 922, 755, 716, 617], "formation_energy_eV": {"r²SCAN": 2.43, "HSE06": 2.75, "DD-PBE0": 3.8, "HISS": 3.61, "HSE06, relaxed": 2.83}, "of_which_the_images'_correction_in_r²SCAN_eV": 0.53, "to_add_for_a_free_energy_eV": {"for its O, against 0.2 bar of O₂": {"100 °C": -0.4}, "for its H, against 0.05 bar of H₂": {"100 °C": 0.76}, "note": "Those two gases can't be in equilibrium together. In H₂, water sets a far lower potential for O, which wasn't calculated."}}, {"charge": "+1", "starting_structures": "2, of which 1 trapped their charge elsewhere in the film and 1 gave electrons to the conduction band", "no_form": "r²SCAN found none here, and the hybrids weren't tried."}, {"charge": "0", "starting_structures": "39", "hydrogen_is": "two H on metals", "hydrogen": [{"nearest_O_Å": 2.831, "its_metals": "Ga at 1.57 Å (3 O), Zn at 1.87 Å (2 O)", "other_H_Å": 2.238, "Bader_charge_e": -0.42}, {"nearest_O_Å": 2.583, "its_metals": "Zn at 1.63 Å (2 O), Zn at 1.71 Å (3 O)", "other_H_Å": 2.238, "Bader_charge_e": -0.42}], "from_the_chosen_site_Å": 1.07, "film's_change": {"furthest_move": "O by 1.37 Å", "move_over_0.5_Å": "3 O and 1 Ga", "bonds_broken": "1 Zn–O", "bonds_made": "1 In–O and 1 Ga–O"}, "atoms_within_3.5_Å_xyz": "H -0.62 -0.05 0.93; H 0.62 0.05 -0.93; Zn 1.14 0.48 0.56; Zn 1.08 -1.50 -1.48; Ga -1.32 0.14 2.32; O 2.01 -0.73 1.89; O 1.55 2.21 1.08; O 1.41 -2.87 -0.09; Ga 1.49 -2.52 1.65", "H's_wavenumbers_cm⁻¹": [1928, 1536, 1052, 837, 594, 550], "formation_energy_eV": {"r²SCAN": 3.5, "HSE06": 3.45, "DD-PBE0": 3.51, "HISS": 3.7, "HSE06, relaxed": 3.46}, "to_add_for_a_free_energy_eV": {"for its O, against 0.2 bar of O₂": {"100 °C": -0.4}, "for its H, against 0.05 bar of H₂": {"100 °C": 0.63}, "note": "Those two gases can't be in equilibrium together. In H₂, water sets a far lower potential for O, which wasn't calculated."}}], "level_(+2/0)_from_the_conduction_edge_eV": {"r²SCAN": 0.54, "HSE06": 0.35, "DD-PBE0": -0.14, "HISS": 0.05, "HSE06, relaxed": 0.31}, "stable_charge_at_the_conduction_edge,_before_any_hop": {"r²SCAN": "+2", "HSE06": "+2", "DD-PBE0": "0", "HISS": "+2", "HSE06, relaxed": "+2"}, "those_methods_agree_on_it": false, "formation_energy_of_this_site's_vacancy_with_no_H,_before_any_settling_elsewhere,_by_charge_eV": {"+2": {"r²SCAN": 3.3, "HSE06": 3.56, "DD-PBE0": 4.76, "HISS": 4.75, "HSE06, relaxed": 3.68}, "0": {"r²SCAN": 3.89, "HSE06": 4.05, "DD-PBE0": 4.33, "HISS": 4.87, "HSE06, relaxed": 4.06}}, "energy_of_filling_it_from_H₂,_for_each_H,_with_electrons_at_the_conduction_edge_eV": {"from charge 0 to 0": {"r²SCAN": -0.2, "HSE06": -0.3, "DD-PBE0": -0.41, "HISS": -0.58, "HSE06, relaxed": -0.3}, "from charge +2 to 0": {"r²SCAN": 0.1, "HSE06": -0.05, "DD-PBE0": -0.63, "HISS": -0.52, "HSE06, relaxed": -0.11}}, "notes": ["At charge 0, the film doesn't go back once the defect is undone, but in r²SCAN stays 0.15 eV over where it began."], "note_on_the_runs": "A run of rough relaxations has up to four, with the time of all and the steps of the longest.", "run_times": ["rough r²SCAN relaxations of a search, in our DFT code, 29 runs (168 to 169 atoms): 68 to 814 s each on 8 vCPUs (AMD EPYC, Intel Xeon).", "relaxations with a learned potential, and not DFT, 2 runs (169 atoms): 6 s each on one shared H100.", "r²SCAN relaxation and single point, in our DFT code, 4 runs (168 to 169 atoms): 252 to 321 s each on 8 vCPUs (AMD EPYC).", "single points in HSE06, DD-PBE0, HISS, with the search for lower states, in our DFT code, 3 runs (168 to 169 atoms): 42 to 53 s each on one H200.", "HSE06 relaxation and single point, in our DFT code, 2 runs (168 to 169 atoms): 24 to 29 s each on one H200.", "r²SCAN force constants by finite differences, in our DFT code, 3 runs (168 to 169 atoms): 307 to 712 s each on 8 vCPUs (AMD EPYC).", "HSE06 relaxation and single point, in our DFT code (169 atoms): 30 s on one H100.", "the molecule O₂ in each method, in our DFT code (2 atoms): 46 s on one H200.", "the molecule H₂ in each method, in our DFT code (2 atoms): 47 s on one H200.", "single points in r²SCAN, HSE06, DD-PBE0, HISS, with the search for lower states, in our DFT code (168 atoms): 137 s on one H200.", "single points in HSE06, with the search for lower states, in our DFT code (168 atoms): 43 s on one H200."]}